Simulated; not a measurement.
{"formula": "MgTiCoPt", "space_group": "F-43m", "property": "relaxed structure and formation energy", "method": {"name": "r²SCAN", "program": "dft", "known_error": "On magnetic metals in our tests, it missed measured formation enthalpies by 0.08 eV per atom and volumes by 2% on average. Its competing phases and elements may have used any of our builds. Put on one zero, their energies agreed within 0.13 meV per atom in nine of ten, but about one magnetic run in fifty ended in another state."}, "notes": ["A learned potential took the relaxation's first steps, and DFT finished it. No distortion of lower symmetry was looked for, except any that an order of spins or orbitals brings, so the crystal may be unstable against one.", "The values with spin–orbit coupling rest on a further run, with no atom moved and the spins started along c. All the others leave it out.", "The hull is built from a list of measured and predicted phases of these elements, in the same method. Most of those were relaxed by a learned potential and then loosely by DFT, which in a few left the potential's cell as it was.", "In our tests the cohesive energies of 22 transition metals missed by 0.4 eV per atom on average, and a compound carries its elements' errors in proportion.", "The states at the Fermi level are averaged over about 0.1 eV.", "Our list of phases has no other structure of this formula, so none was compared.", "r²SCAN puts the magnetic metals Cr, Fe and Co too low in energy beside many of their compounds, so one that has been made can seem unstable, most of all where that element is among its competing phases. In our tests, the formation energies of CoSb, Co₂P, Zr₂Co, HfCo₂, FeGe, FeSi and Cr₃Si lay about 0.1 to 0.2 eV per atom above measured ones, but those of Pt's alloys with Cr or Fe (CrPt₃, FePt, FePt₃ and Fe₃Pt) lay about as far below.", "r²SCAN can give a metal moments that are too large, or that the real one lacks, and can choose the wrong order."], "structure": {"cell": {"a": 6.153}, "sites": [["Mg", "4a", 0, 0, 0], ["Ti", "4b", 0.5, 0.5, 0.5], ["Co", "4c", 0.25, 0.25, 0.25], ["Pt", "4d", 0.75, 0.75, 0.75]], "relaxed_in": "r²SCAN", "before_relaxation": {"source": "a calculated one from the Alexandria database", "space_group": "F-43m", "cell": {"a": 6.165}, "sites": [["Mg", "4a", 0, 0, 0], ["Ti", "4b", 0.5, 0.5, 0.5], ["Co", "4c", 0.25, 0.25, 0.25], ["Pt", "4d", 0.75, 0.75, 0.75]]}}, "values": {"formation_energy_eV_per_atom": -0.623, "energy_above_hull_meV_per_atom": 37, "cohesive_energy_eV_per_atom": 4.82, "band_gap_eV": 0.0, "states_at_fermi_level_per_eV_per_atom": 0.33, "unenhanced_sommerfeld_coefficient_mJ_per_K2_per_mol_of_atoms": 0.78, "density_g_per_cm3": 9.3, "volume_Å3_per_atom": 14.56, "magnetic_order": "antiferromagnetic", "kind_of_order_is_decided_in_this_method": true, "net_moment_μB_per_formula_unit": 0.0, "formation_energy_with_spin_orbit_eV_per_atom": -0.618, "band_gap_with_spin_orbit_eV": 0.0, "states_at_fermi_level_with_spin_orbit_per_eV_per_atom": 0.35, "dimensions_of_bonding": 3, "is_polar": false, "nearest_neighbours_Å": {"Mg–Co": 2.66, "Mg–Pt": 2.66, "Ti–Co": 2.66}, "neighbours": {"Mg": "4 Co at 2.66 Å, 4 Pt at 2.66 Å and 6 Ti at 3.08 Å", "Ti": "4 Co at 2.66 Å, 4 Pt at 2.66 Å and 6 Mg at 3.08 Å", "Co": "4 Ti at 2.66 Å, 4 Mg at 2.66 Å and 6 Pt at 3.08 Å", "Pt": "4 Mg at 2.66 Å, 4 Ti at 2.66 Å and 6 Co at 3.08 Å"}, "lowest_mixture_of_other_formulas": [{"formula": "TiCo", "space_group": "Pm-3m", "share_of_atoms": 0.5, "formation_energy_eV_per_atom": -0.408, "structure_is_from": "the Materials Project"}, {"formula": "MgPt", "space_group": "P4/mmm", "share_of_atoms": 0.5, "formation_energy_eV_per_atom": -0.912, "structure_is_by_analogy": true}], "energy_above_that_mixture_meV_per_atom": 37}, "notes_on_the_results": {"notes": ["The formation energy is relative to hcp Mg, ω-Ti (lower in r²SCAN than its usual form), ferromagnetic fcc Co (lower in r²SCAN than its usual form) and fcc Pt."]}, "run_times": {"relaxation_and_ground_state": ["The learned potential PET-OMat, first guess at the structure, which DFT may not use (4 atoms): 7 s on 4 vCPUs (AMD EPYC).", "r²SCAN single point, 6 runs: from 5 s (4 atoms, 8×8×8 k-mesh, light settings) to 32 s (16 atoms, 128 k-points, spin-polarised, light settings) on 4 vCPUs (Intel Xeon), summing to 95 s.", "r²SCAN single point (8 atoms, 2,048 k-points, spin-polarised): 20 s on 16 vCPUs (AMD EPYC).", "r²SCAN relaxation (4 atoms, 9×9×9 k-mesh, spin-polarised, 4 steps): 13 s on 4 vCPUs (Intel Xeon).", "r²SCAN relaxation, 2 runs (4 atoms, spin-polarised, 2 steps): 5 s (15×15×15 k-mesh) and 31 s (16×16×16 k-mesh) on 16 vCPUs.", "r²SCAN single point with band energies (8 atoms, 2,048 k-points, bands at 186 k-points, spin-polarised): 53 s on 16 vCPUs (Intel Xeon).", "r²SCAN single point with density of states (8 atoms, 245 k-points, 1,960-point k-mesh for the density of states, spin-polarised): 26 s on 16 vCPUs (Intel Xeon).", "r²SCAN+SOC single point with density of states (8 atoms, 245 k-points, 1,960-point k-mesh for the density of states): 42 s on 16 vCPUs (Intel Xeon).", "Together these used 55 vCPU-minutes."]}}